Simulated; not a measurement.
{"formula": "Cs2Cd3SiAs4", "space_group": "C222", "property": "relaxed structure and formation energy", "method": {"name": "r²SCAN+rVV10", "program": "dft"}, "notes": ["A learned potential took the relaxation's first steps, and DFT finished it. No distortion of lower symmetry was looked for, except any that an order of spins or orbitals brings, so the crystal may be unstable against one.", "The hull is built from a list of measured and predicted phases of these elements, in the same method. Most of those were relaxed by a learned potential and then loosely by DFT, which in a few left the potential's cell as it was.", "A label such as Cd1 counts that element's sites, in the structure's order.", "Our list of phases has no other structure of this formula, so none was compared."], "caution": "Some of these results are doubtful; see the notes after them.", "values": {"formation_energy_eV_per_atom": -0.42, "energy_above_hull_meV_per_atom": 16, "cohesive_energy_eV_per_atom": 2.68, "band_gap_eV": 0.64, "gap_is_direct": false, "least_direct_gap_eV": 0.72, "density_g_per_cm3": 5.45, "volume_Å3_per_atom": 28.39, "magnetic_order": "none", "dimensions_of_bonding": 3, "is_polar": false, "nearest_neighbours_Å": {"Si–As": 2.45, "Cd–As": 2.69, "Cs–As": 3.64}, "neighbours": {"Cs": "8 As at 3.64 to 3.97 Å [CsAs₈ cube]", "Cd1": "4 As at 2.70 Å, 2 Si at 3.07 Å and 2 Cd at 3.10 Å [CdAs₄ tetrahedron, angles 99 to 120°]", "Cd2": "4 As at 2.92 Å and 4 Cd (2 at 3.07 and 2 at 3.10 Å) [CdAs₄ tetrahedron, angles 106 to 116°]", "Cd3": "4 As at 2.69 Å, 2 Cd at 3.07 Å and 2 Si at 3.10 Å [CdAs₄ tetrahedron, angles 99 to 121°]", "Si": "4 As at 2.45 Å and 4 Cd (2 at 3.07 and 2 at 3.10 Å) [SiAs₄ tetrahedron, angles 101 to 114°]", "As": "1 Si at 2.45 Å, 3 Cd (1 at 2.69, 1 at 2.70 and 1 at 2.92 Å) and 4 Cs at 3.64 to 3.97 Å"}, "lowest_mixture_of_other_formulas": [{"formula": "Cs2Cd5As4", "space_group": "Cmcm", "share_of_atoms": 0.66, "formation_energy_eV_per_atom": -0.433, "structure_is_by_analogy": true}, {"formula": "CsSi3As3", "space_group": "Pbam", "share_of_atoms": 0.194, "formation_energy_eV_per_atom": -0.342, "structure_is_by_analogy": true}, {"formula": "Cs2SiAs2", "space_group": "Ibam", "share_of_atoms": 0.085, "formation_energy_eV_per_atom": -0.625, "structure_is_from": "the Materials Project"}, {"formula": "Cs3As7", "space_group": "Pbca", "share_of_atoms": 0.061, "formation_energy_eV_per_atom": -0.496, "structure_is_from": "the Materials Project"}], "energy_above_that_mixture_meV_per_atom": 16}, "structure": {"cell": {"a": 6.192, "b": 14.949, "c": 6.134}, "sites": [["Cs", "4k", 0.25, 0.25, 0.2304], ["Cd", "2a", 0, 0, 0], ["Cd", "2b", 0, 0.5, 0], ["Cd", "2c", 0.5, 0, 0.5], ["Si", "2d", 0, 0, 0.5], ["As", "8l", 0.2176, 0.104, 0.716]], "relaxed_in": "r²SCAN+rVV10", "before_relaxation": {"source": "a calculated one, made by putting other elements into a structure from the Materials Project or the Crystallography Open Database and relaxing it with the learned potential PET-OMat", "space_group": "C222", "cell": {"a": 6.303, "b": 15.506, "c": 6.281}, "sites": [["Cs", "4k", 0.25, 0.25, 0.2419], ["Cd", "2a", 0, 0, 0], ["Cd", "2b", 0, 0.5, 0], ["Cd", "2c", 0.5, 0, 0.5], ["Si", "2d", 0, 0, 0.5], ["As", "8l", 0.2157, 0.101, 0.7145]]}}, "notes_on_the_results": {"notes": ["With a gap as narrow as this crystal's, r²SCAN+rVV10 can put the wrong valley lowest, as it does in Ge.", "Through their 4 As, Cd1 and Cd3 each share edges with 2 Cd and 2 Si, and corners with 4 Cd (Cd–As–Cd 108°). Through its 4 As, Cd2 shares edges with 4 Cd, and corners with 4 Si. Through its 4 As, Si shares edges with 4 Cd, and corners with 4 Cd. That count leaves out Cs.", "The formation energy is relative to bcc Cs, hcp Cd, diamond Si and grey As.", "No moments survive from a start with parallel spins.", "The band gap is indirect, from the zone-boundary point k = (0.5, 0.5, 0.5) to Γ. The least direct gap lies at Γ. Here k is in the reciprocal axes of the conventional cell.", "At its size, the gap in r²SCAN+rVV10 is typically 20 to 40% too narrow, by our tests, and can be under half the real one."], "on_the_method": {"known_error": "On compounds with a large volume per atom in our tests, it missed measured formation enthalpies by 0.06 eV per atom and volumes by 1.7% on average. Its competing phases and elements may have used any of our builds. Put on one zero, their energies agreed within 0.13 meV per atom in nine of ten, but about one magnetic run in fifty ended in another state."}}, "run_times": {"relaxation_and_ground_state": ["The learned potential PET-MAD, first guess at the structure, which DFT may not use (10 atoms): 18 s on 4 vCPUs (AMD EPYC).", "r²SCAN+rVV10 single point, 3 runs (10 atoms): from 31 s (36 k-points, spin-polarised) to 42 s (192 k-points) on 4 vCPUs (Intel Xeon), summing to 1.8 min.", "r²SCAN+rVV10 relaxation (10 atoms, 64 k-points, 6 steps): 14 s on 16 vCPUs (Intel Xeon).", "r²SCAN+rVV10 single point with band energies (10 atoms, 90 k-points, bands at 97 k-points): 20 s on 16 vCPUs (Intel Xeon).", "r²SCAN+rVV10 single point with band energies (10 atoms, 90 k-points, bands at 14 k-points): 33 s on 4 vCPUs (Intel Xeon).", "Together these used 20 vCPU-minutes."]}}